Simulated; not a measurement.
{"formula": "Na2TmWO4(PO4)", "space_group": "Ibca", "property": "surface energy and band edges", "of": {"face": "(1 0 1)", "termination": "O, with O at 1.02 Å, O at 1.10 Å and Na2WO2 at 1.64 Å beneath it as cut"}, "method": {"name": "r²SCAN on a slab", "program": "our DFT code"}, "notes": ["The cut isn't flat, but goes round some atoms.", "The cut breaks 8.7 Na–O (2.35 to 2.91 Å) and 5.2 Tm–O (2.22 to 2.24 Å) bonds per nm², for the two new faces together.", "The slab is bare and stoichiometric. A learned potential (PET-OMat) chose its cut and starting positions, from which r²SCAN relaxed it, with its middle held.", "The values leave out spin–orbit coupling.", "The remaining notes are on the crystal's structure and ground state.", "Tm is calculated as trivalent, with its 4f electrons held in the core, so their moment and levels are left out. Its PAW file is pslibrary's, regenerated with an added f projector that was set by agreement with VASP.", "Tm's empty 4f level may really lie below the conduction band, and narrow the gap.", "The gap in r²SCAN is usually too narrow, unless a real 4f level lies inside it.", "The ground state's values with spin–orbit coupling are our DFT code's without it, plus the changes that VASP finds in r²SCAN, since our DFT code can't add it with our PAW files that hold 4f electrons in the core."], "caution": "Some of these results are doubtful; see the notes after them.", "values": {"surface_energy_J_per_m2": null, "ionisation_energy_eV": null, "electron_affinity_eV": null}, "structure": {"cell": {"a": 6.782, "b": 11.97, "c": 17.979}, "sites": [["Na", "16f", 0.0056, 0.0569, 0.1542], ["Tm", "8d", 0.25, 0.3209, 0], ["W", "8e", 0, 0.25, 0.3238], ["P", "8d", 0.25, 0.0678, 0], ["O", "16f", 0.0408, 0.129, 0.7696], ["O", "16f", 0.073, 0.1484, 0.0065], ["O", "16f", 0.2142, 0.2269, 0.3802], ["O", "16f", 0.2409, 0.0088, 0.5682]], "relaxed_in": "r²SCAN", "starting_structure": "a calculated one from the Materials Project", "slab": {"atoms": 156, "thickness_A": 19.0, "surface_cell": {"a": 11.32, "b": 11.32, "gamma": 116.2}}}, "ground_state": {"method": "r²SCAN", "program": "our DFT code", "energy_above_hull_meV_per_atom": 22, "magnetic_order_without_4f_moments": "none"}, "notes_on_the_results": {"notes": ["More than 3.5 Å below the face, neighbouring atoms move 0.6 Å against each other as the slab relaxes, so it may no longer be a piece of this crystal. So its figures are unreliable, and none is given as a value."], "on_the_method": {"known_error": "None applies, since it gives no value."}}, "run_times": {"this_property": ["The learned potential PET-OMat, first guess at the structure, which DFT may not use (52 atoms): 12 s on 4 vCPUs (AMD EPYC).", "The learned potential PET-OMat, screening and relaxations of candidate slabs, 4 runs: from 3.5 min (at most 128 atoms, 1 face) to 17 min (at most 200 atoms, 6 faces) on 16 vCPUs, summing to 37 min.", "Our DFT code, r²SCAN relaxation in a fixed cell, 6 runs (cell with vacuum): from 37 s (156 atoms, 6 k-points, 3 steps) to 6.3 min (104 atoms, 9 k-points, 8 steps) on 16 vCPUs, summing to 14 min.", "Our DFT code, r²SCAN single point, 9 runs: from 15 s (104 atoms, 4 k-points, cell with vacuum) to 1.8 min (156 atoms, 9 k-points, cell with vacuum) on 16 vCPUs, summing to 6.3 min.", "Our DFT code, r²SCAN single point, 2 runs (52 atoms): 25 s (16 k-points) and 53 s (18 k-points) on 4 vCPUs (Intel Xeon).", "Our DFT code, r²SCAN single point with band energies, 3 runs (156 atoms, cell with vacuum): from 1.8 min (4 k-points, bands at 14 k-points) to 5.0 min (9 k-points, bands at 15 k-points) on 16 vCPUs, summing to 9.8 min.", "Our DFT code, r²SCAN single point with band energies, 2 runs (52 atoms, bands at 1 k-point): 30 s (16 k-points) and 31 s (12 k-points) on 4 vCPUs (Intel Xeon).", "Our DFT code, HSE06 single point with band energies (52 atoms, 16 k-points, bands at 1 k-point): 5.5 min on 32 vCPUs (Intel Xeon).", "Our DFT code, HSE06 single point, 2 runs (104 atoms, 4 k-points, cell with vacuum): 36 min to 2.2 h each on 32 vCPUs (Intel Xeon).", "Together these used 111 vCPU-hours.", "These runs were for 3 cuts of its faces together."]}}